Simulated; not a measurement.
{"formula": "Cu(PF6)F", "space_group": "Imma", "property": "magnetic ordering temperature, exchange couplings and magnons", "method": {"name": "r²SCAN+U (U = 3 eV on Cu) fit to collinear orders' energies, with a classical Monte Carlo", "program": "The DFT code and UppASD 6.0.2", "known_error": "Our tests had too few crystals with such spins to give its error."}, "notes": ["These values belong to the calculated collinear order, which may well not be the real one, and another order would have others.", "The couplings are from the energies of collinear orders, with the relaxed crystal held. 15 runs were made, in cells of up to 36 atoms. The k-meshes have 24 to 48 points.", "The Curie–Weiss temperature is much rougher than an ordering temperature, and can have the wrong sign where couplings compete.", "With the same couplings, quantum spins S would have mean-field and Curie–Weiss temperatures (S + 1)/S times as large as these classical ones.", "With a U the couplings and magnons may still be too strong. Classical spins order too low, which can hide that in the temperature.", "The remaining notes are on the crystal's structure and ground state.", "In our tests on five chlorides and bromides, the gap in r²SCAN with a U was up to 1.5 eV too narrow. We have tested no fluoride, whose gap may be several eV too narrow.", "r²SCAN+U can choose the wrong magnetic order, or give one to a crystal that really has none."], "caution": "Some of these results are doubtful; see the notes after them.", "structure": {"cell": {"a": 6.822, "b": 10.39, "c": 6.559}, "sites": [["Cu", "4c", 0.25, 0.25, 0.25], ["P", "4a", 0, 0, 0], ["F", "4e", 0, 0.25, 0.3568], ["F", "8h", 0, -0.0208, 0.2381], ["F", "16j", 0.1703, 0.1105, 1.0232]], "relaxed_in": "r²SCAN+U (U = 3 eV on Cu)", "starting_structure": "a calculated one from the Open Quantum Materials Database"}, "values": {"neel_temperature_K": null}, "ground_state": {"method": "r²SCAN+U", "program": "dft", "energy_above_hull_meV_per_atom": 13, "magnetic_order": "antiferromagnetic"}, "notes_on_the_results": {"notes": ["Without a U, this fit gave KCuF₃ five times its measured temperature, so with spins on Cu none of the figures below is given as a value.", "They are fitted to E = −Σ J e·e over pairs of unit vectors, so a positive J favours parallel spins. There are 7 couplings, out to 7.4 Å, which take in those of longer bonds. Of the couplings, 3 are too small to tell from none, and taken as none. The fit misses the energies by 0.00 meV per spin, where those energies span 13 meV per spin. The spins are Cu 1.0 μB, by the orders' net moments.", "The chief couplings in meV, each with the first atom's number of such neighbours and how their spins lie: Cu–Cu −6.64 (2 at 3.41 Å, opposed), −0.01 (4 at 6.14 Å, opposed), +0.11 (2 at 6.82 Å, parallel), 0.00 (4 at 7.03 Å, parallel).", "All of one atom's couplings add up to: Cu +13.5 meV. In such a sum each counts as positive where it favours this order. In the model, parallel spins lie 13 meV per spin above this order, with the structure held.", "In the model this order is stable against every small turn, so no spiral, canting or other order lies lower.", "In a classical Monte Carlo (UppASD) it orders at 4.2 K, against 52 K in mean field. Its couplings of over a twentieth of the strongest join the spins only into chains. The Monte Carlo's figure then rests on what little holds the order together, and on the shape of the sample that was simulated, so it isn't given as a value. Whether and where the real crystal orders would also depend on quantum fluctuations and on the anisotropy, which is left out. The Curie–Weiss temperature is −51 K for these classical spins.", "Magnons, by UppASD's linear spin-wave theory without anisotropy: their band is 27 meV wide, and long waves travel at 14 km/s in the fastest direction and 0.68 in the slowest.", "The remaining notes are on the crystal's structure and ground state.", "The crystal's relaxation moved far from the starting structure."]}, "run_times": {"this_property": ["r²SCAN+U single point, 2 runs (18 atoms, 48 k-points, spin-polarised): 18 to 20 s each on 4 vCPUs (AMD EPYC).", "r²SCAN+U single point, 13 runs (36 atoms, spin-polarised): from 9 s (24 k-points) to 26 s (30 k-points) on 16 vCPUs (AMD EPYC), summing to 3.2 min.", "UppASD, classical Heisenberg Monte Carlo temperature scan with the model's ground state and spin waves (2 spins and 12 couplings per cell, supercells of some thousands of spins): 19 s on 16 vCPUs (AMD EPYC).", "Together these used 59 vCPU-minutes."]}}